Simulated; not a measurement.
{"formula": "Mg4P6N12Te", "space_group": "I-43m", "property": "Pockels effect", "method": {"name": "r²SCAN perturbation theory for χ⁽²⁾, the Raman tensors, the Born charges and the vibrations at Γ, in a clamped cell at 0 K and at low optical frequency", "program": "The DFT code, with our own scripts for combining those by Veithen, Gonze and Ghosez's formula", "known_error": "In our tests on ten bulk crystals with gaps over 1.5 eV in r²SCAN, a main entry was typically 16% from the measured one and 0.6 to 1.3 times it, but three or four times off against films of AlN and GaN, and other entries were rougher."}, "notes": ["r is in Voigt's notation, with x, y and z along a, b and c. Symmetry gives the entries that aren't listed, and all change sign in the inverted crystal.", "Each largest value is over all polarisations of the light and directions of the field. The field's sense, which isn't given, is the one that makes r positive, and its parts' signs follow that.", "A field E changes the refractive index n by −n³rE/2.", "A direction in square brackets is a lattice vector's.", "The values leave out spin–orbit coupling.", "The remaining notes are on the crystal's structure and ground state.", "The gap in r²SCAN is typically 20 to 30% too narrow, by our tests.", "With spin–orbit coupling a gap in r²SCAN is usually too narrow, so it needn't be nearer the real one than the gap without."], "structure": {"cell": {"a": 8.411}, "sites": [["Mg", "8c", 0.1874, 0.1874, 0.1874], ["P", "12d", 0.25, 0.5, 0], ["N", "24g", 0.1451, 0.1451, 0.4256], ["Te", "2a", 0, 0, 0]], "relaxed_in": "r²SCAN", "starting_structure": "a guess, made by putting other elements into another crystal's structure, and relaxing or resizing it with learned potentials"}, "values": {"largest_r_pm_per_V": 0.94, "largest_n3r_pm_per_V": 7.2, "largest_n3r_over_the_permittivity_along_the_field_pm_per_V": 0.93, "of_the_largest_r": {"light_polarised": "along [111]", "field": "along [111]", "electrons_part_pm_per_V": 0.87, "ions_part_pm_per_V": 0.07, "clamped_permittivity_along_the_field": 7.77, "vibrations_that_give_most": [{"frequency_cm-1": 200, "part_pm_per_V": -0.27, "kinetic_energy": "68% on N, 20% on Mg and 11% on P"}, {"frequency_cm-1": 554, "part_pm_per_V": 0.14, "kinetic_energy": "50% on N and 47% on P"}, {"frequency_cm-1": 444, "part_pm_per_V": 0.1, "kinetic_energy": "76% on N, 14% on P and 11% on Mg"}]}, "r_pm_per_V": {"r41": -0.82}, "electrons_parts_pm_per_V": {"r41": -0.75}, "ions_parts_pm_per_V": {"r41": -0.06}, "refractive_index": 1.97}, "ground_state": {"method": "r²SCAN", "program": "dft", "energy_above_hull_meV_per_atom": 0, "magnetic_order": "none"}, "notes_on_the_results": {"notes": ["The electrons' response keeps r²SCAN's own gap, which is about 5.5 eV on its k-mesh, though a mesh can miss the band edges. The cell is clamped, as above its acoustic resonances, so the part that a piezoelectric strain adds is left out.", "The product n³r is largest for about the same light and field as r.", "The ratio of n³r to the clamped permittivity along the field is largest for about the same light and field as r."]}, "run_times": {"this_property": ["r²SCAN DFPT Raman tensors and χ⁽²⁾ with their ground state (23 atoms, 3×3×3 k-mesh, further k-points of its own for the field's response): 34 s on 16 vCPUs (AMD EPYC).", "r²SCAN DFPT Γ-point phonons, permittivity and Born charges with their ground state (23 atoms, 32 k-points, further k-points of its own for the field's response): 31 s on 16 vCPUs (AMD EPYC).", "Together these used 17 vCPU-minutes."]}}